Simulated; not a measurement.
{"formula": "Ba2IrF8", "space_group": "C2/m", "property": "a calculation that gave no result", "of": {"calculation": "magnetocrystalline anisotropy", "settings": {"functional": "r2SCAN", "self-consistent": false}}, "method": {"name": "magnetocrystalline anisotropy, for the crystal as relaxed in r²SCAN", "program": "dft"}, "notes": ["The remaining notes are on the crystal's structure and ground state.", "The magnetic orders were compared without spin–orbit coupling, which is strong on Ir, and can change which is lowest.", "r²SCAN can choose the wrong magnetic order, or give one to a crystal that really has none."], "caution": "The crystal's structure or ground state is in some doubt; see the notes after the results.", "structure": {"cell": {"a": 10.709, "b": 8.011, "c": 4.929, "beta": 109.76}, "sites": [["Ba", "4i", 0.3355, 0, 0.6393], ["Ir", "2a", 0, 0, 0], ["F", "4i", 0.1099, 0, 0.765], ["F", "4i", 0.411, 0, 0.1932], ["F", "8j", 0.1195, 0.1693, 0.2427]], "relaxed_in": "r²SCAN", "starting_structure": "a calculated one from the Alexandria database"}, "ground_state": {"method": "r²SCAN", "program": "dft", "energy_above_hull_meV_per_atom": 49, "magnetic_order": "antiferromagnetic"}, "notes_on_the_results": {"notes": ["The anisotropy is not settled, since second variation couldn't be solved, and self-consistent runs alone aren't made for an order of so low a symmetry. The finest k-mesh has 45 points, with a smearing of 0.05 eV.", "The remaining notes are on the crystal's structure and ground state.", "Without a U, the gap in r²SCAN of a compound with moments on an open d shell can be several times too narrow."]}, "run_times": {"this_calculation": ["r²SCAN single point with force-theorem magnetic anisotropy, stopped by an error (22 atoms, 45 k-points, spin-polarised): 60 s on 16 vCPUs (AMD EPYC).", "r²SCAN single point (22 atoms, 45 k-points, spin-polarised): 35 s on 16 vCPUs (AMD EPYC).", "pymatgen, Ewald sums of magnetic dipoles: 1 s on 4 vCPUs (Intel Xeon).", "Together these used 25 vCPU-minutes."]}}